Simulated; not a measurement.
{"series": "On chlorides, heavier halides and chlorinated surfaces, a metal atom takes 1 HCOO in exchange for the surface's halide", "what_changes": "the surface", "about": "These values are gathered from the members' own records, and the series may have further members that aren't given here. A pair of members is compared in the methods that have both. The methods disagree on it if two put it in opposite orders, each by more than any stated margin, and it's otherwise too close to tell if one is within that margin. Signs are counted likewise. A percentage is null where the mean size is within the margin. Agreement between methods doesn't show that they're right.", "quantities": [{"quantity": "the energy to take up the last ligand from its acid, in eV"}, {"quantity": "the energy for the atom to leave with its ligands, in eV"}, {"quantity": "the energy of the whole removal from this site, in eV"}, {"quantity": "the energy of the whole removal from the bulk crystal, in eV", "methods_and_checks": ["A model of a step in thermal atomic layer etching. Materials and reagents are varied systematically, so this pair needn't be a known or workable etch. Each value is the energy of its equation's right side less the left, so a large positive one is a very unfavourable step. What isn't in square brackets is a gas. Each gas is the one written molecule, though some would condense or form dimers, as those of Al and Ga do strongly. Plane-wave PAW DFT, with no zero-point terms. Learned potentials proposed the structures, r²SCAN+rVV10 converged them, and any other method is a single point on those. RPBE has no dispersion term, so can put a state that dispersion binds, as it does a large adsorbed molecule, far too high. This sort missed our check against the temperatures at which chlorosilanes and TiCl₄ begin to etch fluoride powders, which tests only an order. Over 17 cases, the energy of an atom's whole removal from one flat face in r²SCAN+rVV10 put 28 of 38 like pairs (74%) in the measured order, where the mark was 75% and chance gives 50%. Those cases rest on seven slabs, and no other ligand or sort of surface was tested. With two or more ligands on the atom, one search alone can miss a far lower form. "], "members": [{"member": "AgCl(100)", "note": "[Ag's share of the crystal] + HCOOH → Ag(HCOO) + HCl. It doesn't depend on the face. Its own record lists a doubt.", "r²SCAN+rVV10": 3.06, "HSE06-D3(BJ)": 3.09, "rev-vdW-DF2": 2.61, "RPBE": 1.66, "ωB97M-V": 2.94}, {"member": "CoCl₂(10-14)", "note": "[Co's share of the crystal] + HCOOH → CoCl(HCOO) + HCl. It doesn't depend on the face.", "r²SCAN+rVV10": 2.52, "HSE06-D3(BJ)": 2.6, "rev-vdW-DF2": 2.22, "RPBE": 1.17, "ωB97M-V": 2.55}, {"member": "CoCl₂(10-14) with one added CoCl₂ unit", "note": "[Co's share of the crystal] + HCOOH → CoCl(HCOO) + HCl. It doesn't depend on the face.", "r²SCAN+rVV10": 2.52, "HSE06-D3(BJ)": 2.6, "rev-vdW-DF2": 2.22, "RPBE": 1.17, "ωB97M-V": 2.55}, {"member": "CuCl(110)", "note": "[Cu's share of the crystal] + HCOOH → Cu(HCOO) + HCl. It doesn't depend on the face. Its own record lists a doubt.", "r²SCAN+rVV10": 3.35, "HSE06-D3(BJ)": 3.31, "rev-vdW-DF2": 2.91, "RPBE": 2.12, "ωB97M-V": 3.0}, {"member": "CuCl₂(001)", "note": "[Cu's share of the crystal] + HCOOH → CuCl(HCOO) + HCl. It doesn't depend on the face.", "r²SCAN+rVV10": 2.07, "HSE06-D3(BJ)": 2.2, "rev-vdW-DF2": 1.77, "RPBE": 0.81}, {"member": "LaCl₃(10-10)", "note": "[La's share of the crystal] + HCOOH → LaCl₂(HCOO) + HCl. It doesn't depend on the face.", "r²SCAN+rVV10": 3.26, "HSE06-D3(BJ)": 3.46, "rev-vdW-DF2": 2.95, "RPBE": 1.37, "ωB97M-V": 3.52}, {"member": "MgCl₂(10-14)", "note": "[Mg's share of the crystal] + HCOOH → MgCl(HCOO) + HCl. It doesn't depend on the face.", "r²SCAN+rVV10": 2.47, "HSE06-D3(BJ)": 2.6, "rev-vdW-DF2": 2.19, "RPBE": 1.39, "ωB97M-V": 2.49}, {"member": "MnCl₂(10-14)", "note": "[Mn's share of the crystal] + HCOOH → MnCl(HCOO) + HCl. It doesn't depend on the face.", "r²SCAN+rVV10": 2.5, "HSE06-D3(BJ)": 2.65, "rev-vdW-DF2": 2.15, "RPBE": 1.2, "ωB97M-V": 2.63}, {"member": "NiCl₂(10-14)", "note": "[Ni's share of the crystal] + HCOOH → NiCl(HCOO) + HCl. It doesn't depend on the face.", "r²SCAN+rVV10": 2.84, "HSE06-D3(BJ)": 2.82, "rev-vdW-DF2": 2.46, "RPBE": 1.37, "ωB97M-V": 2.81}, {"member": "δ-ZnCl₂(100)", "note": "[Zn's share of the crystal] + HCOOH → ZnCl(HCOO) + HCl. It doesn't depend on the face.", "r²SCAN+rVV10": 2.06, "HSE06-D3(BJ)": 2.14, "rev-vdW-DF2": 1.79, "RPBE": 1.01, "ωB97M-V": 2.03}], "agreement": {"margin": 0.03, "all methods but RPBE": {"on_each_member's_sign": {"agree": 10, "disagree": 0}, "on_each_pair's_order": {"agree": 37, "disagree": 4, "too_close_to_tell": 4}}, "all methods": {"on_each_member's_sign": {"agree": 10, "disagree": 0}, "on_each_pair's_order": {"agree": 33, "disagree": 8, "too_close_to_tell": 4}}, "HSE06-D3(BJ) against r²SCAN+rVV10": {"on_each_member's_sign": {"agree": 10, "disagree": 0}, "on_each_pair's_order": {"agree": 37, "disagree": 1, "too_close_to_tell": 7}, "mean_difference": 0.082, "mean_absolute_difference_as_percent_of_the_mean_size": 3.5, "mean_absolute_difference_in_changes_between_members_as_percent_of_their_mean_size": 16.7}, "rev-vdW-DF2 against r²SCAN+rVV10": {"on_each_member's_sign": {"agree": 10, "disagree": 0}, "on_each_pair's_order": {"agree": 37, "disagree": 1, "too_close_to_tell": 7}, "mean_difference": -0.338, "mean_absolute_difference_as_percent_of_the_mean_size": 12.7, "mean_absolute_difference_in_changes_between_members_as_percent_of_their_mean_size": 13.8}, "ωB97M-V against r²SCAN+rVV10": {"on_each_member's_sign": {"agree": 9, "disagree": 0}, "on_each_pair's_order": {"agree": 31, "disagree": 1, "too_close_to_tell": 4}, "mean_difference": -0.00667, "mean_absolute_difference_as_percent_of_the_mean_size": 4.1, "mean_absolute_difference_in_changes_between_members_as_percent_of_their_mean_size": 37.6}, "RPBE against r²SCAN+rVV10": {"on_each_member's_sign": {"agree": 10, "disagree": 0}, "on_each_pair's_order": {"agree": 34, "disagree": 3, "too_close_to_tell": 8}, "mean_difference": -1.34, "mean_absolute_difference_as_percent_of_the_mean_size": 50.2, "mean_absolute_difference_in_changes_between_members_as_percent_of_their_mean_size": 47.9}}}]}